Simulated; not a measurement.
{"formula": "Mn3AuN", "space_group": "Pm-3m", "property": "surface energy and work function", "of": {"face": "(1 1 0)", "terminations": ["MnAuN, with 2 Mn at 1.42 Å beneath it as cut", "2 Mn, with MnAuN at 1.42 Å beneath it as cut"]}, "method": {"name": "r²SCAN on a slab", "program": "dft", "known_error": "In our r²SCAN tests on four faces of Fe and Ni, work functions were 0.25 to 1.0 eV too low, and Fe's mean surface energy matched measurement; other magnets' are untested."}, "notes": ["The slab was started in the crystal's magnetic order, and no other was tried at the face.", "The surface stress is rough: in our test on one face of a metal, it went from 0.8 to 1.9 N/m with the mesh and the thickness.", "The moments are sizes, for each element's outermost atoms, however deep those lie. Each is within a sphere whose radius is about 0.4 of its atom's shortest bond, so a change in that bond at the face changes the value by that alone.", "The cut breaks 26.3 Mn–Au (2.84 Å), 26.3 Mn–Mn (2.84 Å) and 8.8 Mn–N (2.01 Å) bonds per nm², for the two new faces together.", "The slab's two sides differ, so its energy and stress are their means, and any pair of numbers is in the order of the terminations.", "The slab is bare and stoichiometric. A learned potential (PET-OMat) chose its cut and starting positions, from which r²SCAN relaxed it, with its middle held. A reconstruction may have been missed, and no other thickness was tried.", "The values leave out spin–orbit coupling.", "The remaining notes are on the crystal's structure and ground state.", "r²SCAN can give a metal moments that are too large, or that the real one lacks, and can choose the wrong order.", "r²SCAN's large moments on Mn made several metals' volumes over 5% too large in our tests."], "caution": "The crystal's structure or ground state is in some doubt; see the notes after the results.", "structure": {"cell": {"a": 4.017}, "sites": [["Mn", "3c", 0, 0.5, 0.5], ["Au", "1a", 0, 0, 0], ["N", "1b", 0.5, 0.5, 0.5]], "relaxed_in": "r²SCAN", "starting_structure": "a calculated one from the Materials Cloud three-dimensional crystals database, as copied in the data set Massive Atomic Diversity", "slab": {"atoms": 20, "thickness_A": 11.4, "surface_cell": {"a": 4.02, "b": 5.68, "gamma": 90.0}}}, "values": {"mean_surface_energy_J_per_m2": 1.84, "work_function_eV": [4.02, 3.9], "mean_tensile_surface_stress_averaged_over_directions_N_per_m": 0.9, "outer_atoms_move_out_from_slab_middle_A": [{"Mn": 0.11, "N": -0.04, "Au": -0.2}, {"Mn": -0.03}], "moment_within_spheres_of_topmost_atoms_μB": [{"Mn": 3.51}, {"Mn": 3.68}], "their_moment_within_spheres_in_the_crystal_μB": [{"Mn": 3.29}, {"Mn": 3.29}]}, "ground_state": {"method": "r²SCAN", "program": "dft", "energy_above_hull_meV_per_atom": 0, "magnetic_order": "ferromagnetic", "kind_of_order_is_decided_in_this_method": false}, "notes_on_the_results": {"notes": ["Another cut of this face gives 1.94 J/m².", "The remaining notes are on the crystal's structure and ground state.", "The magnetic order is undecided, since the lowest states are too close to rank with confidence."]}, "run_times": {"this_property": ["The learned potential PET-OMat, first guess at the structure, which DFT may not use (5 atoms): 11 s on 4 vCPUs (Intel Xeon).", "The learned potential PET-OMat, screening and relaxations of candidate slabs, 3 runs (at most 96 atoms): from 20 s (1 face) to 1.9 min (7 faces) on 16 vCPUs, summing to 2.7 min.", "r²SCAN relaxation in a fixed cell, 5 runs (spin-polarised, cell with vacuum): from 31 s (25 atoms, 49 k-points, 6 steps) to 2.1 min (40 atoms, 35 k-points, 5 steps) on 16 vCPUs, summing to 6.1 min.", "r²SCAN single point, 7 runs (spin-polarised): from 31 s (25 atoms, 100 k-points, cell with vacuum) to 8.2 min (50 atoms, 60 k-points, cell with vacuum) on 16 vCPUs, summing to 18 min.", "r²SCAN single point, 3 runs (5 atoms, spin-polarised): from 49 s (3,332 k-points) to 2.1 min (3,220 k-points) on 4 vCPUs (Intel Xeon), summing to 4.8 min.", "Together these used 7.5 vCPU-hours.", "These runs were for 5 cuts of its faces together."]}}